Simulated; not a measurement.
{"formula": "In2USnCl8", "space_group": "P-1", "property": "refractive index and optical absorption", "method": {"name": "r²SCAN+rVV10 by independent particles, moved to HSE06's gap, without excitons, local fields, phonons or spin–orbit coupling", "program": "dft", "known_error": "We have no test on magnets, and in our tests on 54 other crystals with direct gaps over 1.2 eV, it missed the refractive index measured below the gap by 3% on average."}, "notes": ["Spin–orbit coupling, which is left out, splits a partly filled f shell, and may change the gap and this spectrum markedly.", "The onsets share the error of HSE06's gap. We have no test on such magnets, and in our tests on four magnetic dioxides of actinides HSE06 missed the measured gap by 0.3 eV on average.", "Coordinates of k are in the reciprocal axes of the conventional cell.", "The remaining notes are on the crystal's structure and ground state.", "A partly filled 5f shell has several states in r²SCAN, and a calculation can end in one that is up to 0.1 eV per atom above the lowest, with another gap and another ranking of the magnetic orders. In our tests against measurement, r²SCAN bound uranium's fluorides and chlorides too strongly, by 0.06 to 0.24 eV per atom, and most at its highest valences.", "The ground state's moments on uranium are the spins alone, without the orbital moments that spin–orbit coupling brings. The real moments on uranium, and their order, may be quite different, or they may vanish.", "r²SCAN puts the filled 5f levels of uranium too high and the empty ones too low, so the real gap may be much wider than r²SCAN's, as it was by 1.5 to 2 eV in our tests of three dioxides.", "With spin–orbit coupling a gap in r²SCAN+rVV10 is usually too narrow, so it needn't be nearer the real one than the gap without.", "r²SCAN+rVV10 can choose the wrong magnetic order, or give one to a crystal that really has none."], "caution": "Some of these results are doubtful; see the notes after them.", "values": {"refractive_index_at_long_wavelengths": 2.0, "electronic_permittivity": 3.99, "refractive_index_at_589_nm": 2.08, "refractive_index_at_589_nm_by_polarisation": {"at 32° from a": 2.01, "at 36° from c": 2.11, "at 47° from b": 2.12}, "birefringence_at_long_wavelengths": 0.089, "birefringence_at_589_nm": 0.118, "abbe_number": null, "onset_of_direct_absorption_at_1_per_μm_eV": 2.48, "onset_above_band_gap_eV": 0.11, "onset_of_direct_absorption_at_10_per_μm_eV": 4.54, "direct_absorption_at_589_nm_per_μm": 0, "efficiency_of_an_ideal_solar_cell_0.5_μm_thick_by_direct_absorption_percent": 8.1}, "structure": {"cell": {"a": 6.125, "b": 8.387, "c": 7.813, "alpha": 105.15, "beta": 89.14, "gamma": 109.95}, "sites": [["In", "2i", 0.3616, 0.7044, 0.4941], ["U", "1a", 0, 0, 0], ["Sn", "1c", 0, 0.5, 0], ["Cl", "2i", 0.1293, 0.4328, 0.6552], ["Cl", "2i", 0.1446, 0.9687, 0.686], ["Cl", "2i", 0.2883, 0.8607, 0.1007], ["Cl", "2i", 0.2884, 0.3361, 0.1175]], "relaxed_in": "r²SCAN+rVV10", "starting_structure": "a calculated one from the Alexandria database"}, "ground_state": {"method": "r²SCAN+rVV10", "program": "dft", "energy_above_hull_meV_per_atom": 85, "magnetic_order": "ferromagnetic", "kind_of_order_is_decided_in_this_method": false}, "notes_on_the_results": {"notes": ["Every transition is moved up by 1.22 eV, which makes the least direct gap 2.41 eV, as in HSE06. The band gap in HSE06 is 2.37 eV, and without phonons nothing is absorbed between the two.", "The transition across r²SCAN+rVV10's least direct gap, at the zone-boundary point k = (0.5, −0.5, 0.5), is forbidden or nearly so: its Kane energy 2|p|²/m is under 0.01 eV. The first transition at that point whose mean Kane energy is 1 eV or more lies 2.51 eV higher.", "Some polarisation reaches 1 per μm at 2.44 eV, but from 2.61 to 2.85 eV none does, and only at 2.95 eV do they all. The first polarisation lies at 16° from c and the last at 41° from a, 56° apart. In between, the strongest absorption falls back to 0.06 per μm, at 2.74 eV.", "Up to 9 eV, the mean ε₂, smoothed by 0.1 eV, has peaks of 0.56 at 3.1 eV, 4.7 at 5.8 eV and 5.8 at 7.6 eV.", "The mean index rises by 0.0645 from 656 to 486 nm, for an Abbe number of 16.8, which doesn't count, since the crystal absorbs at or near those wavelengths.", "Sunlight (AM1.5G) offers 7.9 mA/cm² above the band gap of 2.37 eV, of which a film 500 nm thick on a mirror, with no reflection at its front, absorbs 4.3. With only the radiative loss of a perfect absorber with that gap, a film's efficiency would be 8.1%. That is as uncertain as the absorption near the edge.", "The shift exceeds the gap that it corrects, so the strength of the absorption near the edge is uncertain. Where that absorption is strong, the index is uncertain too, even at long wavelengths. In a magnet one shift for all transitions is crude, and those within an ion's own shell, which colour many such crystals, are missing. Local fields would lower the index and the absorption most for light polarised perpendicular to its layers. In our tests on four layered semiconductors, that index less the one within the layers was 0.2 to 0.6 too high, so a large birefringence may be half the real one, and a small one many times too small or of the wrong sign. With uranium, spin–orbit coupling could lower the edge by anything from almost nothing to about 1.2 eV, and no value from this spectrum is corrected for that. If p, d or f levels of uranium form a band edge, spin–orbit coupling mixes them, which can brighten a weak or forbidden transition, though not one that parity forbids, and can shrink the spread between polarisations. r²SCAN+rVV10 misplaces the f levels of uranium, so the transitions from or to them are unreliable.", "A weaker band lies below the main absorption, and the onset at 1 per μm may be either's.", "The remaining notes are on the crystal's structure and ground state.", "The crystal's relaxation moved far from the starting structure.", "The magnetic order is undecided, since the lowest states are too close to rank with confidence."]}, "run_times": {"this_property": ["HSE06 single point with band energies, 2 runs (12 atoms, 24 k-points, bands at 5 k-points, spin-polarised): 14 to 29 min each on 16 vCPUs (Intel Xeon).", "PBEsol+U single point, 2 runs (12 atoms, 8 k-points, spin-polarised): 19 s to 2.3 min each on 4 vCPUs (Intel Xeon).", "PBEsol+U search for the lowest filling of the orbitals (12 atoms, 8 k-points, spin-polarised, light settings): 2.6 min on 4 vCPUs (Intel Xeon).", "r²SCAN+rVV10 single point with independent-particle optics (12 atoms, 144 k-points, 76 empty bands, k·p interpolation between the k-points, spin-polarised): 16 min on 32 vCPUs (Intel Xeon).", "r²SCAN+rVV10 single point with independent-particle optics (12 atoms, 144 k-points, 1 k-point for the optics, 32 empty bands, spin-polarised): 11 min on 16 vCPUs (Intel Xeon).", "Together these used 23 vCPU-hours."]}}